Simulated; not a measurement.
{"material": "Si₀.₅₃₁₂₅Ge₀.₄₆₈₇₅/Ge on Ge(001)", "family": "junctions of silicon, germanium and tin", "design": {"substrate": "Ge", "face": "001", "first": "Si0.53125Ge0.46875", "second": "Ge"}, "junction": "Si₀.₅₃₁₂₅Ge₀.₄₆₈₇₅/Ge on Ge(001)", "substrate": "Ge", "face": "001", "method": "VASP. Each layer is strained to the substrate's lattice and relaxed in r²SCAN+rVV10. Its band edges are HSE06's, plus the shift that spin–orbit coupling gives the valence edge in r²SCAN. A superlattice of the two, relaxed in r²SCAN, lines them up. An alloy's conduction edge is the centre of its lowest unfolded valley. Its valence edge comes from the centre of its cell's three top levels, split again by the standard three-band formula, with its parents' calculated splitting under this strain and the cell's own strength of spin–orbit coupling.", "check_against_measurements": {"summary": "Against 19 measured junctions on (001), the barrier for holes missed by 0.10 eV on average, which passed narrowly. Most were measured by only one laboratory each, 17 have pure silicon as one side, and only three differ in tin, by up to 10%. The four barriers for electrons all join silicon to alloys with at most 35% germanium, so those in germanium-rich or tin alloys are unchecked, as are junctions of germanium with its tin alloys, the (110) face and the gaps.", "properties": {"barrier for holes": {"bar": "met", "least_change_taken_as_resolved": "0.2 eV"}, "barrier for electrons": {"bar": "missed, with only four measured junctions against the six needed, though those were 0.05 eV off on average", "least_change_taken_as_resolved": "0.2 eV"}}}, "limits": "The atoms are at rest and the interfaces abrupt. Each layer is taken as coherent and uniform, whether or not it could be grown so. This method's gaps are mostly too small, by up to about 0.3 eV in cubic III–V compounds, 0.5 in cubic II–VI ones and 0.9 in ZnO, so it can close a narrow gap that is really open. Against the centre of the top levels in cells of 256 atoms, in r²SCAN without spin–orbit coupling, an alloy's valence edge was mostly within 0.04 eV, but up to 0.12 too low in alloys of very unlike anions, whose highest, partly localised level lay up to 0.18 above it. The small cell also mixes the valleys, so the conduction edge can lie 0.3 eV above the cell's lowest level, and is then uncertain by about 0.1.", "definition": "A barrier is the step in energy that a carrier meets in passing from the first layer into the second, as the mean of the superlattice's two interfaces. For electrons it is the second layer's conduction edge less the first's, and for holes the first layer's valence edge less the second's.", "barriers_eV": {"HSE06": {"electrons": 0.373, "holes": -0.224}, "HSE06 with spin–orbit coupling": {"electrons": 0.373, "holes": -0.303}}, "alignment_as_calculated": "of type II, with electrons in the first layer and holes in the second, whose edges lie 0.34 eV apart", "first_layer": {"material": "Si0.53125Ge0.46875", "cell": "one special quasirandom structure of 32 atoms", "unstrained_a_by_Vegards_law_A": 5.534, "mean_strain_in_plane_percent": 2.1, "strain_along_growth_axis_percent": -1.84, "mean_tensile_stress_in_plane_GPa": 3.5, "mean_bond_lengths_A": {"Ge–Ge": 2.459, "Si–Ge": 2.418, "Si–Si": 2.379}, "band_gap_eV": {"HSE06": 0.663, "HSE06 with spin–orbit coupling": 0.646}, "HSE06_valleys_above_conduction_edge_eV": {"Δ": [0.39, 0.39, 0.0], "X": [0.5, 0.5, 0.16], "L": [0.54, 0.56, 0.55, 0.54], "Γ": [1.48]}, "splitting_of_top_two_valence_bands_from_its_parents_under_this_strain_eV": 0.233, "small_cells_own_highest_level_above_the_valence_edge_eV": -0.004, "structure_before_relaxing": {"cell_A": [[7.99, 0.0, 0.0], [0.0, 7.99, 0.0], [0.0, 0.0, 10.854]], "symbols": ["Ge", "Si", "Si", "Ge", "Ge", "Si", "Ge", "Si", "Ge", "Si", "Si", "Si", "Si", "Si", "Ge", "Ge", "Si", "Ge", "Si", "Si", "Si", "Ge", "Ge", "Ge", "Si", "Ge", "Si", "Ge", "Si", "Ge", "Ge", "Si"], "positions_A": [[0.0, 0.0, 0.678], [1.998, 0.0, 2.035], [1.998, 1.998, 3.392], [0.0, 1.998, 4.749], [0.0, 0.0, 6.106], [1.998, 0.0, 7.462], [1.998, 1.998, 8.819], [0.0, 1.998, 10.176], [0.0, 3.995, 0.678], [1.998, 3.995, 2.035], [1.998, 5.993, 3.392], [0.0, 5.993, 4.749], [0.0, 3.995, 6.106], [1.998, 3.995, 7.462], [1.998, 5.993, 8.819], [0.0, 5.993, 10.176], [3.995, 0.0, 0.678], [5.993, 0.0, 2.035], [5.993, 1.998, 3.392], [3.995, 1.998, 4.749], [3.995, 0.0, 6.106], [5.993, 0.0, 7.462], [5.993, 1.998, 8.819], [3.995, 1.998, 10.176], [3.995, 3.995, 0.678], [5.993, 3.995, 2.035], [5.993, 5.993, 3.392], [3.995, 5.993, 4.749], [3.995, 3.995, 6.106], [5.993, 3.995, 7.462], [5.993, 5.993, 8.819], [3.995, 5.993, 10.176]]}, "structure_after_relaxing": {"cell_A": [[7.99, 0.0, 0.0], [0.0, 7.99, 0.0], [0.0, 0.0, 10.865]], "symbols": ["Ge", "Si", "Si", "Ge", "Ge", "Si", "Ge", "Si", "Ge", "Si", "Si", "Si", "Si", "Si", "Ge", "Ge", "Si", "Ge", "Si", "Si", "Si", "Ge", "Ge", "Ge", "Si", "Ge", "Si", "Ge", "Si", "Ge", "Ge", "Si"], "positions_A": [[0.031, 0.031, 0.701], [2.024, -0.001, 2.068], [2.04, 2.001, 3.373], [0.016, 2.024, 4.719], [0.031, -0.03, 6.088], [2.027, 0.001, 7.443], [1.978, 2.002, 8.792], [0.016, 1.998, 10.184], [0.031, 3.964, 0.7], [2.028, 3.995, 2.062], [1.982, 5.988, 3.374], [0.015, 5.966, 4.72], [0.031, 4.024, 6.087], [2.002, 3.996, 7.421], [2.041, 5.989, 8.792], [0.017, 5.993, 10.184], [3.965, -0.029, 0.703], [5.965, -0.001, 2.071], [5.953, 2.001, 3.427], [3.98, 1.998, 4.754], [3.965, 0.029, 6.091], [5.962, 0.001, 7.445], [6.01, 2.003, 8.852], [3.976, 2.001, 10.236], [3.964, 4.025, 0.702], [5.961, 3.995, 2.064], [6.01, 5.988, 3.428], [3.98, 5.992, 4.755], [3.965, 3.967, 6.09], [5.989, 3.995, 7.421], [5.95, 5.988, 8.852], [3.977, 5.989, 10.233]]}}, "second_layer": {"material": "Ge", "cell": "four atoms", "unstrained_a_by_Vegards_law_A": 5.65, "mean_strain_in_plane_percent": 0.0, "strain_along_growth_axis_percent": 0.0, "mean_tensile_stress_in_plane_GPa": -0.0, "mean_bond_lengths_A": {"Ge–Ge": 2.447}, "band_gap_eV": {"HSE06": 0.812, "HSE06 with spin–orbit coupling": 0.716}, "HSE06_valleys_above_conduction_edge_eV": {"L": [-0.0, -0.0, 0.0, 0.0], "Γ": [0.09], "Δ": [0.24, 0.24, 0.24], "X": [0.44, 0.44, 0.44]}, "r2SCAN_splitting_of_top_two_valence_bands_eV": 0.0, "structure_before_relaxing": {"cell_A": [[3.995, 0.0, 0.0], [0.0, 3.995, 0.0], [0.0, 0.0, 5.65]], "symbols": ["Ge", "Ge", "Ge", "Ge"], "positions_A": [[0.0, 0.0, 0.706], [1.998, 0.0, 2.119], [1.998, 1.998, 3.531], [0.0, 1.998, 4.944]]}, "structure_after_relaxing": {"cell_A": [[3.995, 0.0, 0.0], [0.0, 3.995, 0.0], [0.0, 0.0, 5.65]], "symbols": ["Ge", "Ge", "Ge", "Ge"], "positions_A": [[0.0, 0.0, 0.706], [1.998, 0.0, 2.119], [1.998, 1.998, 3.531], [0.0, 1.998, 4.944]]}}, "superlattice_before_relaxing": {"cell_A": [[7.99, 0.0, 0.0], [0.0, 7.99, 0.0], [0.0, 0.0, 33.247]], "symbols": ["Ge", "Si", "Si", "Ge", "Ge", "Si", "Ge", "Si", "Ge", "Si", "Si", "Si", "Si", "Si", "Ge", "Ge", "Si", "Ge", "Si", "Si", "Si", "Ge", "Ge", "Ge", "Si", "Ge", "Si", "Ge", "Si", "Ge", "Ge", "Si", "Ge", "Si", "Si", "Ge", "Ge", "Si", "Si", "Si", "Si", "Ge", "Si", "Si", "Si", "Ge", "Si", "Ge", "Ge", "Ge", "Ge", "Ge", "Ge", "Ge", "Ge", "Ge", "Ge", "Ge", "Ge", "Ge", "Ge", "Ge", "Ge", "Ge", "Ge", "Ge", "Ge", "Ge", "Ge", "Ge", "Ge", "Ge", "Ge", "Ge", "Ge", "Ge", "Ge", "Ge", "Ge", "Ge", "Ge", "Ge", "Ge", "Ge", "Ge", "Ge", "Ge", "Ge", "Ge", "Ge", "Ge", "Ge", "Ge", "Ge", "Ge", "Ge"], "positions_A": [[0.031, 0.031, 0.701], [2.024, 7.989, 2.068], [2.04, 2.001, 3.373], [0.016, 2.024, 4.719], [0.031, 7.96, 6.088], [2.027, 0.001, 7.443], [1.978, 2.002, 8.792], [0.016, 1.998, 10.184], [0.031, 3.964, 0.7], [2.028, 3.995, 2.062], [1.982, 5.988, 3.374], [0.015, 5.966, 4.72], [0.031, 4.024, 6.087], [2.002, 3.996, 7.421], [2.041, 5.989, 8.792], [0.017, 5.993, 10.184], [3.965, 7.961, 0.703], [5.965, 7.989, 2.071], [5.953, 2.001, 3.427], [3.98, 1.998, 4.754], [3.965, 0.029, 6.091], [5.962, 0.001, 7.445], [6.01, 2.003, 8.852], [3.976, 2.001, 10.236], [3.964, 4.025, 0.702], [5.961, 3.995, 2.064], [6.01, 5.988, 3.428], [3.98, 5.992, 4.755], [3.965, 3.967, 6.09], [5.989, 3.995, 7.421], [5.95, 5.988, 8.852], [3.977, 5.989, 10.233], [0.031, 0.031, 11.566], [2.024, 7.989, 12.932], [2.04, 2.001, 14.238], [0.016, 2.024, 15.583], [0.031, 3.964, 11.565], [2.028, 3.995, 12.926], [1.982, 5.988, 14.238], [0.015, 5.966, 15.584], [3.965, 7.961, 11.567], [5.965, 7.989, 12.936], [5.953, 2.001, 14.292], [3.98, 1.998, 15.619], [3.964, 4.025, 11.566], [5.961, 3.995, 12.929], [6.01, 5.988, 14.292], [3.98, 5.992, 15.619], [7.99, 7.99, 17.003], [1.998, 7.99, 18.416], [1.998, 1.998, 19.828], [7.99, 1.998, 21.241], [7.99, 7.99, 22.653], [1.998, 7.99, 24.066], [1.998, 1.998, 25.478], [7.99, 1.998, 26.891], [7.99, 7.99, 28.303], [1.998, 7.99, 29.716], [1.998, 1.998, 31.128], [7.99, 1.998, 32.541], [7.99, 3.995, 17.003], [1.998, 3.995, 18.416], [1.998, 5.993, 19.828], [7.99, 5.993, 21.241], [7.99, 3.995, 22.653], [1.998, 3.995, 24.066], [1.998, 5.993, 25.478], [7.99, 5.993, 26.891], [7.99, 3.995, 28.303], [1.998, 3.995, 29.716], [1.998, 5.993, 31.128], [7.99, 5.993, 32.541], [3.995, 7.99, 17.003], [5.993, 7.99, 18.416], [5.993, 1.998, 19.828], [3.995, 1.998, 21.241], [3.995, 7.99, 22.653], [5.993, 7.99, 24.066], [5.993, 1.998, 25.478], [3.995, 1.998, 26.891], [3.995, 7.99, 28.303], [5.993, 7.99, 29.716], [5.993, 1.998, 31.128], [3.995, 1.998, 32.541], [3.995, 3.995, 17.003], [5.993, 3.995, 18.416], [5.993, 5.993, 19.828], [3.995, 5.993, 21.241], [3.995, 3.995, 22.653], [5.993, 3.995, 24.066], [5.993, 5.993, 25.478], [3.995, 5.993, 26.891], [3.995, 3.995, 28.303], [5.993, 3.995, 29.716], [5.993, 5.993, 31.128], [3.995, 5.993, 32.541]]}, "superlattice_after_relaxing": {"cell_A": [[7.99, 0.0, 0.0], [0.0, 7.99, 0.0], [0.0, 0.0, 33.247]], "symbols": ["Ge", "Si", "Si", "Ge", "Ge", "Si", "Ge", "Si", "Ge", "Si", "Si", "Si", "Si", "Si", "Ge", "Ge", "Si", "Ge", "Si", "Si", "Si", "Ge", "Ge", "Ge", "Si", "Ge", "Si", "Ge", "Si", "Ge", "Ge", "Si", "Ge", "Si", "Si", "Ge", "Ge", "Si", "Si", "Si", "Si", "Ge", "Si", "Si", "Si", "Ge", "Si", "Ge", "Ge", "Ge", "Ge", "Ge", "Ge", "Ge", "Ge", "Ge", "Ge", "Ge", "Ge", "Ge", "Ge", "Ge", "Ge", "Ge", "Ge", "Ge", "Ge", "Ge", "Ge", "Ge", "Ge", "Ge", "Ge", "Ge", "Ge", "Ge", "Ge", "Ge", "Ge", "Ge", "Ge", "Ge", "Ge", "Ge", "Ge", "Ge", "Ge", "Ge", "Ge", "Ge", "Ge", "Ge", "Ge", "Ge", "Ge", "Ge"], "positions_A": [[0.025, 0.006, 0.704], [2.024, 7.989, 2.061], [2.036, 2.002, 3.367], [0.017, 2.025, 4.718], [0.031, 7.958, 6.083], [2.027, 0.001, 7.439], [1.978, 2.003, 8.788], [0.018, 1.999, 10.183], [0.025, 3.988, 0.702], [2.031, 3.994, 2.051], [1.988, 5.987, 3.367], [0.016, 5.966, 4.71], [0.031, 4.026, 6.082], [2.002, 3.996, 7.415], [2.042, 5.989, 8.788], [0.019, 5.993, 10.182], [3.97, 7.984, 0.706], [5.964, 7.989, 2.077], [5.957, 2.002, 3.429], [3.979, 1.999, 4.747], [3.964, 0.031, 6.087], [5.961, 0.002, 7.443], [6.012, 2.004, 8.851], [3.975, 2.005, 10.235], [3.97, 4.0, 0.692], [5.957, 3.994, 2.066], [6.003, 5.987, 3.429], [3.978, 5.992, 4.757], [3.965, 3.965, 6.086], [5.989, 3.996, 7.418], [5.95, 5.988, 8.851], [3.976, 5.987, 10.234], [0.034, 0.032, 11.563], [2.026, 7.99, 12.934], [2.04, 1.997, 14.247], [0.009, 1.997, 15.581], [0.035, 3.964, 11.565], [2.024, 3.996, 12.938], [1.977, 5.994, 14.247], [0.009, 5.994, 15.592], [3.962, 7.961, 11.564], [5.964, 7.99, 12.926], [5.954, 1.997, 14.284], [3.99, 1.997, 15.612], [3.962, 4.026, 11.575], [5.966, 3.996, 12.93], [6.016, 5.994, 14.284], [3.989, 5.993, 15.602], [7.996, 7.965, 16.98], [1.995, 7.99, 18.409], [1.99, 1.998, 19.822], [7.989, 1.997, 21.241], [7.99, 7.988, 22.65], [1.997, 7.99, 24.066], [1.995, 1.997, 25.483], [7.988, 1.998, 26.901], [7.987, 7.99, 28.318], [2.003, 7.989, 29.721], [2.009, 1.995, 31.135], [7.996, 1.996, 32.531], [7.997, 4.021, 16.98], [1.996, 3.995, 18.409], [2.002, 5.993, 19.822], [7.99, 5.993, 21.231], [7.99, 3.997, 22.65], [1.997, 3.995, 24.066], [1.996, 5.992, 25.482], [7.988, 5.992, 26.901], [7.987, 3.994, 28.321], [2.004, 3.995, 29.724], [2.004, 5.993, 31.135], [7.996, 5.993, 32.544], [3.991, 8.016, 16.995], [5.997, 7.99, 18.399], [6.001, 1.998, 19.815], [3.997, 1.998, 21.228], [3.996, 7.992, 22.65], [5.994, 7.99, 24.066], [5.994, 1.997, 25.48], [3.997, 1.997, 26.893], [3.997, 7.989, 28.306], [5.985, 7.989, 29.733], [5.977, 1.996, 31.152], [3.985, 1.994, 32.59], [3.991, 3.97, 16.994], [5.997, 3.995, 18.399], [5.99, 5.993, 19.815], [3.997, 5.993, 21.237], [3.996, 3.993, 22.65], [5.994, 3.995, 24.065], [5.994, 5.992, 25.48], [3.997, 5.992, 26.893], [3.997, 3.995, 28.307], [5.984, 3.995, 29.736], [5.983, 5.993, 31.153], [3.985, 5.995, 32.58]]}, "run_times": ["r²SCAN+rVV10 relaxation of a strained layer in VASP, 2 runs (4 to 32 atoms): 76 to 1,410 s each on 16 vCPUs (AMD EPYC, Intel Xeon).", "r²SCAN and HSE06 levels of a strained layer in VASP, 2 runs (4 to 32 atoms): 237 to 2,364 s each on 16 vCPUs (AMD EPYC, Intel Xeon).", "r²SCAN levels of a strained layer, without and with spin–orbit coupling, in VASP, 2 runs (4 to 32 atoms): 44 to 621 s each on 16 vCPUs (AMD EPYC).", "r²SCAN relaxation of the superlattice in VASP (96 atoms): 1,245 s on 60 vCPUs (AMD EPYC)."]}